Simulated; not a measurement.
{"formula": "K2ScV3F12", "space_group": "R-3m", "property": "band gap", "method": {"name": "HSE06, without phonons or spin–orbit coupling", "program": "dft", "known_error": "In our tests HSE06 and r²SCAN disagreed on which magnets are half-metals, as on Co₂MnSi and Co₂FeSi, and we have no test of one spin's gap against measurement."}, "notes": ["HSE06 exaggerates a metal's splitting of the spins, and can make a half-metal of one that really has no such gap, or no moments.", "The calculation keeps the crystal's symmetry, so it could miss a gap that needs orbitals or charges to order, or atoms to pair.", "The remaining notes are on the crystal's structure and ground state.", "r²SCAN+U can choose the wrong magnetic order, or give one to a crystal that really has none."], "caution": "The crystal's structure or ground state is in some doubt; see the notes after the results.", "structure": {"cell": {"a": 7.343, "c": 18.709}, "sites": [["K", "6c", 0, 0, 0.3977], ["Sc", "3a", 0, 0, 0], ["V", "9d", 0.5, 0, 0.5], ["F", "18h", 0.1302, 0.8698, 0.9396], ["F", "18h", 0.1343, 0.8657, 0.1919]], "relaxed_in": "r²SCAN+U (U = 1 eV on V)", "starting_structure": "a calculated one from the Alexandria database"}, "values": {"band_gap_eV": 0.0, "gap_of_one_spin_eV": 8.61, "sizes_of_the_largest_moments_within_atomic_spheres_μB": {"V": 2.02}}, "ground_state": {"method": "r²SCAN+U", "program": "dft", "energy_above_hull_meV_per_atom": 35, "band_gap_eV": 0.0, "magnetic_order": "ferromagnetic", "kind_of_order_is_decided_in_this_method": false}, "notes_on_the_results": {"notes": ["The bands touch, cross or nearly do, so any gap is under 0.05 eV.", "The band edges aren't followed once the gap has closed, so how far the bands overlap or have crossed is unknown.", "It is a half-metal in HSE06: the minority spin has a gap of 8.61 eV, with the Fermi level about 6.4 eV above the gap's lower edge.", "In r²SCAN+U it is a half-metal too.", "The remaining notes are on the crystal's structure and ground state.", "The magnetic order is undecided, since the lowest states are too close to rank with confidence.", "The ground state's Fermi level lies about 0.3 eV below a gap of about 1.8 eV, with 1 hole between them for every 18 atoms.", "The crystal comes out as a metal with its U, which suits insulators: a U favours moments, and an order of charges or orbitals that would open a gap can be missed."]}, "run_times": {"this_property": ["HSE06 single point with band energies (18 atoms, 4×4×4 k-mesh, bands at 2 k-points, spin-polarised): 2.4 min on 16 vCPUs (Intel Xeon).", "HSE06 single point with band energies (18 atoms, 4×4×4 k-mesh, bands at 2 k-points, spin-polarised): 31 s on 32 vCPUs (AMD EPYC).", "PBEsol+U single point, 2 runs (18 atoms, 2×2×2 k-mesh, spin-polarised): 4 to 5 s each on 4 vCPUs (AMD EPYC).", "PBEsol+U search for the lowest filling of the orbitals (18 atoms, 2×2×2 k-mesh, spin-polarised, light settings): 19 s on 4 vCPUs (AMD EPYC).", "Together these used 56 vCPU-minutes."]}}